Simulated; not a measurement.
{"formula": "Cu3PSe2S2", "space_group": "Pmn2_1", "property": "point defect", "of": {"defect": "S vacancy"}, "method": {"name": "r²SCAN supercell at one k-point, searched from several starting structures in PBEsol, corrected for its size, and set against HSE06's band edges", "program": "VASP 6.6.1, with our DFT code for the band edges and the permittivity, and pydefect 0.10.1 for the correction", "known_error": "Seven anion vacancies' levels were 0.6 eV from measured ones on average; formation energies were 0.5 eV off for Schottky and Frenkel pairs, nearly all in halides, and a like calculation of neutral oxygen vacancies was 0.8 eV off."}, "notes": ["Charges from +2 to 0 were calculated, in a supercell of 64 atoms whose images lie 11.6 Å apart. There, at one mean-value k-point, away from Γ, VASP relaxed six defect structures with PBEsol, and then, with r²SCAN, the best at each charge that the defect held. A relaxation stops, often at its first step in the second functional, once it is predicted to gain under 4 meV more in the first or 8 meV in the second, and that gain is counted. One that runs out of steps may have up to 50 meV left. The size correction (after Kumagai and Oba) uses a static permittivity of 11.4 to 11.8 by axis.", "The remaining notes are on the crystal's structure and ground state.", "r²SCAN puts Cu's and Ag's filled d levels too high, so such a compound's gap is typically 0.6 to 1.1 eV too narrow, and can close."], "caution": "Some of these results are doubtful; see the notes after them.", "structure": {"cell": {"a": 7.371, "b": 6.509, "c": 6.238}, "sites": [["Cu", "2a", 0, 0.1721, 0], ["Cu", "4b", 0.2476, 0.3406, 0.4621], ["P", "2a", 0, 0.8188, 0.492], ["Se", "2a", 0, 0.1435, 0.6127], ["Se", "2a", 0, 0.8241, 0.1311], ["S", "4b", 0.2348, 0.6623, 0.6016]], "relaxed_in": "r²SCAN", "starting_structure": "a calculated one from the Materials Project"}, "values": {"host_band_gap_eV": 1.57, "stable_charges": null, "transition_levels": null, "formation_energy_with_fermi_level_at_valence_band_top_eV": {"0": 1.27}, "formation_energy_with_fermi_level_in_mid_gap_eV": 1.27, "growth_for_these_energies": {"favours_the_defect": "most", "chemical_potentials_from_elements_at_0_K_eV": {"S": -0.59}, "in_equilibrium_with": ["the phases into which the crystal would decompose, in its place", "solid Cu₃PS₄ from the Materials Project", "solid Cu₃PSe₃S from our own calculations", "solid CuP₂ from the Materials Project", "solid Cu₃Se₂ from the Materials Project"]}, "opposite_growth": {"chemical_potentials_from_elements_at_0_K_eV": {"S": -0.33}, "in_equilibrium_with": ["the phases into which the crystal would decompose, in its place", "elemental Se", "solid Cu₃PS₄ from the Materials Project", "solid Cu₃PSe₃S from our own calculations"], "adds_to_formation_energy_eV": 0.26}}, "ground_state": {"method": "r²SCAN", "program": "our DFT code", "energy_above_hull_meV_per_atom": 19, "magnetic_order": "none"}, "notes_on_the_results": {"notes": ["Aligned by the mean electrostatic potential, HSE06's valence-band top lies 0.56 eV below r²SCAN's, and its conduction-band bottom 0.20 eV above r²SCAN's, whose gap is 0.81 eV with the supercell's settings. Unless it is said below, a deep level stays put while those edges move, so its depth changes by that edge's shift.", "The defect is neutral at every Fermi level, with no level in the gap.", "At a charge of 0, its nearest P (at first 2.12 Å away) moves about 0.25 Å inwards, and its 3 nearest Cu (at first 2.25 to 2.32 Å away) move by 0.6 to 0.8 Å outwards.", "These energies put the crystal 19 meV per atom above its competing phases of other formulas, which is within the functional's error, so it is taken as level with them, which narrows the chemical potentials' range or fixes them.", "No run was made at a negative charge, since the search stops where PBEsol shows no level of the defect's own for more electrons, so such a state isn't ruled out.", "A separate search, for the crystal's doping limits, found this defect lower, with a formation energy at the valence-band top of 3.94 eV at a charge of −2. So which charges are stable isn't settled, nor is any level or energy that this undercuts.", "These numbers aren't settled, and are only for information. The charges that came out stable are 0."]}, "run_times": {"this_property": ["Our DFT code, r²SCAN single point (16 atoms, 36 k-points): 16 s on 4 vCPUs (Intel Xeon Platinum 8488C).", "Our DFT code, HSE06 single point with band energies (16 atoms, 54 k-points, bands at 3 k-points): 4.8 min on 16 vCPUs (Intel Xeon).", "Our DFT code, r²SCAN single point with band energies (16 atoms, 64 k-points, bands at 4 k-points): 5 s on 16 vCPUs (AMD EPYC).", "Our DFT code, r²SCAN DFPT Γ-point phonons, permittivity and Born charges with their ground state (16 atoms, 96 k-points, 504-point k-mesh for the density and further k-points of its own for the field's response): 4.5 min on 16 vCPUs (AMD EPYC).", "pydefect, finite-size charge corrections, 3 runs: 2 s each on 4 vCPUs (Intel Xeon), summing to 6 s.", "Its runs, timed or not, include those on the perfect crystal, and any on an element, but not those behind its hull of competing phases."]}}